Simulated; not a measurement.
{"formula": "Na2CdGe2S6", "space_group": "Cc", "property": "relaxed structure and ground state", "method": {"name": "r²SCAN0", "program": "dft", "in_general": "The crystal is relaxed with density functional theory in a plane-wave PAW code, using r²SCAN0, a hybrid of r²SCAN with a quarter of exact exchange, with spin. DFT starts from a learned potential's guess (PET-MAD or PET-OMat) where that lies near the starting structure, and from the starting structure too where the guess goes far. A few collinear magnetic orders are tried wherever a moment survives, and the relaxation keeps the starting symmetry unless such an order lowers it. All this is at 0 K, for perfectly ordered crystals, without zero-point energy, spin–orbit coupling, a Hubbard U or long-range dispersion forces. Here r²SCAN relaxes each crystal first and searches its magnetic orders. r²SCAN0 then relaxes it again on a coarser k-mesh, and its energy is corrected to the usual mesh by the change that r²SCAN shows between the two. In HSE06, where we tested it, that leaves an error of about 2 meV per atom in an insulator, and up to 20 in a metal. Where both functionals give a crystal no moments and a gap of over 0.15 eV, and r²SCAN shows that the coarser mesh displaces its structure, that is corrected in the same way.", "caveats": ["r²SCAN0 is meant for wide gaps. In our tests, those that it put under 5 eV were 0.8 eV too wide on average."]}, "structure": {"cell": {"a": 7.341, "b": 12.65, "c": 11.613, "beta": 98.7}, "sites": [["Na", "4a", 0, 0.0107, 0], ["Na", "4a", 0.1079, 0.2988, 0.6363], ["Cd", "4a", 0.1689, 0.2502, 0.2894], ["Ge", "4a", 0.0399, 0.6376, 0.5119], ["Ge", "4a", 0.3565, 0.0232, 0.7635], ["S", "4a", 0.0978, 0.0551, 0.275], ["S", "4a", 0.1095, 0.4328, 0.8469], ["S", "4a", 0.3005, 0.3421, 0.1257], ["S", "4a", 0.3508, 0.1859, 0.8151], ["S", "4a", 0.3697, 0.279, 0.4851], ["S", "4a", 0.39, -0.0014, 0.5754]], "relaxed_in": "r²SCAN0", "starting_structure": "a measured one from the Crystallography Open Database", "before_relaxation": {"space_group": "Cc", "cell": {"a": 7.312, "b": 12.672, "c": 11.528, "beta": 98.87}, "sites": [["Na", "4a", 0, 0.0115, 0], ["Na", "4a", 0.1003, 0.3, 0.6318], ["Cd", "4a", 0.1667, 0.2487, 0.2923], ["Ge", "4a", 0.0409, 0.6372, 0.5148], ["Ge", "4a", 0.3569, 0.0246, 0.7662], ["S", "4a", 0.0958, 0.0547, 0.2756], ["S", "4a", 0.1126, 0.4341, 0.8487], ["S", "4a", 0.3017, 0.3436, 0.1314], ["S", "4a", 0.3496, 0.1869, 0.8219], ["S", "4a", 0.3713, 0.2794, 0.4874], ["S", "4a", 0.3872, 0.0006, 0.5772]]}}, "values": {"volume_Å3_per_atom": 24.23, "density_g_per_cm3": 3.09, "formation_energy_eV_per_atom": -0.863, "band_gap_eV": 4.49, "least_direct_gap_eV": 4.49, "magnetic_order": "none"}, "measured": ["Measured at an unlisted temperature: a = 7.312 Å, b = 12.672 Å, c = 11.528 Å and β = 98.87° (Li et al., Dalton Transactions, 2017; COD 7041835). The relaxed volume is 1.0% larger. In the measured cell, the relaxed fractional coordinates put every atom within 0.09 Å of its measured place."], "notes_on_the_results": {"notes": ["Relaxed Na₂CdGe₂S₆: space group Cc, 22 atoms in the primitive cell, 24.23 Å³ per atom, 3.09 g/cm³", "Neighbours: Na1 has 6 S at 2.82 to 3.29 Å. Na2 has 5 S at 2.80 to 3.02 Å. Cd has 4 S (1 at 2.52, 1 at 2.53 and 2 at 2.54 Å) [CdS₄ tetrahedron, angles 98 to 120°]. Ge1 and Ge2 have 4 S at 2.15 to 2.27 Å [GeS₄ tetrahedron, angles 98 to 115°]. S1 and S3 have 1 Ge at 2.16 to 2.17 Å, 1 Cd at 2.52 to 2.54 Å (Ge–S–Cd 96 to 106°) and 2 Na at 2.86 to 3.22 Å. S2 and S6 have 2 Ge at 2.24 to 2.27 Å (107 to 110° apart) and 2 Na at 2.87 to 3.29 Å. S4 has 1 Ge at 2.15 Å, 1 Cd at 2.53 Å (Ge–S–Cd 102°) and 1 Na at 2.90 Å. S5 has 1 Ge at 2.18 Å, 1 Cd at 2.54 Å and 2 Na at 2.80 and 2.82 Å. The shortest Cd–Ge distance is 3.52 Å, Ge–Ge 3.62 Å, Na–Ge 3.74 Å and Na–Cd 3.96 Å.", "Formation energy: −0.863 eV per atom, from bcc Na (space group Im-3m), hcp Cd (space group P6_3/mmc), Ge (space group Fd-3m) and orthorhombic S₈ (space group Fddd).", "Magnetism: no moments.", "r²SCAN had relaxed the crystal to 24.39 Å³ per atom.", "Band gap (r²SCAN0): 4.49 eV, direct, at Γ. On this structure r²SCAN's gap is 2.90 eV, and direct. r²SCAN0 is meant for wide gaps. In our tests, those that it put under 5 eV were 0.8 eV too wide on average."]}, "run_times": {"this_calculation": ["The learned potential PET-MAD, first guess at the structure, which DFT may not use (22 atoms): 12 s on 4 vCPUs (AMD EPYC).", "r²SCAN single point, 3 runs (22 atoms): from 11 s to 25 s (both of those: 75 k-points) on 16 vCPUs, summing to 51 s.", "r²SCAN single point (22 atoms, 12 k-points): 36 s on 4 vCPUs (Intel Xeon).", "r²SCAN relaxation (22 atoms, 24 k-points, 5 steps): 24 s on 16 vCPUs (Intel Xeon).", "r²SCAN0 relaxation (22 atoms, 12 k-points, 5 steps): 92 s on 16 vCPUs (AMD EPYC).", "r²SCAN single point with band energies (22 atoms, 18 k-points, bands at 53 k-points): 44 s on 16 vCPUs (Intel Xeon).", "r²SCAN single point with band energies (22 atoms, 18 k-points, bands at 5 k-points): 32 s on 4 vCPUs (Intel Xeon).", "r²SCAN0 single point with band energies (22 atoms, 18 k-points, bands at 1 k-point): 45 s on 16 vCPUs (AMD EPYC).", "Together these used 74 vCPU-minutes."]}}